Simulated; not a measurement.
{"formula": "BaSr2CaPd", "space_group": "P4/mmm", "property": "electric field gradients and quadrupole couplings", "method": {"name": "r²SCAN", "program": "our DFT code", "known_error": "These runs use our DFT code's usual PAW data, as the ground state did."}, "notes": ["The gradients are for atoms at rest. Vzz is the tensor's principal value of largest size. A coupling is the size of eQVzz/h, for the isotope's tabulated quadrupole moment Q (Stone, IAEA, INDC(NDS)-0833, 2021).", "The gradients are those of the magnetic state, whose order, uneven filling of the orbitals or slight distortion can give a site a gradient or an asymmetry that the structure's symmetry forbids. Where it makes a site's atoms differ, the largest is given. An NQR line leaves out the hyperfine field of that order, which would split it.", "The remaining notes are on the crystal's structure and ground state.", "r²SCAN can give a metal moments that are too large, or that the real one lacks, and can choose the wrong order."], "caution": "Some of these results are doubtful; see the notes after them.", "structure": {"cell": {"a": 6.127, "c": 5.884}, "sites": [["Ba", "1a", 0, 0, 0], ["Sr", "2e", 0, 0.5, 0.5], ["Ca", "1c", 0.5, 0.5, 0], ["Pd", "1d", 0.5, 0.5, 0.5]], "relaxed_in": "r²SCAN", "starting_structure": "a calculated one from the Alexandria database"}, "values": {"sites": {"Ba": {"Vzz_1e21_V_per_m2": 0.69, "asymmetry": 0.0, "Vzz_axis": "along c", "isotope": "137Ba", "quadrupole_coupling_size_MHz": 3.91, "highest_NQR_line_MHz": 1.96}, "Sr": {"Vzz_1e21_V_per_m2": -8.44, "asymmetry": 0.09, "isotope": "87Sr", "quadrupole_coupling_size_MHz": 62.3, "highest_NQR_line_MHz": 10.4}, "Ca": {"Vzz_1e21_V_per_m2": -3.96, "asymmetry": 0.0, "isotope": "43Ca", "quadrupole_coupling_size_MHz": 3.91, "highest_NQR_line_MHz": 0.837}, "Pd": {"Vzz_1e21_V_per_m2": -0.79, "asymmetry": 0.0, "isotope": "105Pd", "quadrupole_coupling_size_MHz": 12.6, "highest_NQR_line_MHz": 3.77}}}, "ground_state": {"method": "r²SCAN", "program": "our DFT code", "energy_above_hull_meV_per_atom": null, "magnetic_order": "ferromagnetic"}, "notes_on_the_results": {"notes": ["The gradient at Pd is what is left of large parts that cancel. In our repeats of gradients over 0.3 × 10²¹ V/m² that passed our other checks, our DFT code's and VASP's sizes differed by over a quarter at 3 of 36 sites of Pd.", "At Sr, Ca and Pd, a coarser mesh of k-points may change the gradient by up to a quarter, or by 0.04 × 10²¹ V/m² where it is small.", "The remaining notes are on the crystal's structure and ground state.", "We don't give the energy above the hull, which is in doubt."]}, "run_times": {"this_property": ["Our DFT code, r²SCAN single point with electric field gradients (5 atoms, 1,764 k-points, spin-polarised): 6.2 min on 4 vCPUs (Intel Xeon).", "Our DFT code, r²SCAN single point with electric field gradients on a coarser k-mesh as a check (5 atoms, 864 k-points, spin-polarised): 2.8 min on 4 vCPUs (Intel Xeon).", "Together these used 36 vCPU-minutes."]}}